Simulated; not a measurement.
{"formula": "RbV2Br8", "space_group": "P-1", "property": "orbital make-up of the electronic states", "method": {"name": "r²SCAN+U+rVV10 (U = 1 eV on V), with Löwdin's projections of the states", "program": "our DFT code", "known_error": "In our tests on eleven compounds of Cr to Ni, VASP's U, which acts on other orbitals than our DFT code's, gave the d states 1 to 9 points more of the valence edge, in one made the lowest empty state another band's, and moved the d states' centre up by up to 0.4 eV and the anion's p down by up to 0.6 in the five where those were compared, while another choice of orbitals often changes a share by 10 to 60% of itself."}, "notes": ["Our DFT code projects the states on free atoms' orbitals, made orthogonal by Löwdin's method, and our own script averages over energy, so counts and shares are approximate.", "A shell's centre is the mean energy of the middle 80% of its filled states, over all its element's atoms, and its marks are the means around their 10% and 90% points. Its count includes its share of the bonds, so a formally empty shell has one too.", "Energies are from the Fermi level, and states are counted down to −17 eV. A shell may have gaps between its marks, so its centre is a mean and needn't be a level. Weight in a distant band can pull a mark far out, and the centre too.", "The U lowers the filled states of the shell that it acts on and raises the empty ones, so these figures depend on its size.", "Densities of states are of both spins, and are converged to about 5%, except beside narrow peaks and in dips. Those at the Fermi level are averaged over about 0.1 eV, so beside a steep edge they take in its tail.", "The empty d shell of Rb isn't projected on, though those of Ca, Sr and Ba are. So the other atoms' figures take in part of that weight, and can read up to about a fifth higher than they would beside one of those three.", "The rest of the states lies in shells that aren't named, such as most elements' outer s, or in no orbital, as between the atoms. Most metals' empty p shells aren't projected on, so their neighbours' counts and shares take in part of that weight.", "These states are calculated without spin–orbit coupling, which would split Br 4p and Rb 4p.", "The remaining notes are on the crystal's structure and ground state.", "r²SCAN+U+rVV10 can choose the wrong magnetic order, or give one to a crystal that really has none.", "With a U, an order of the d orbitals can distort a crystal far more than it really does."], "caution": "The crystal's structure or ground state is in some doubt; see the notes after the results.", "values": {"filled_shells": {"Rb 4p": {"electrons_per_atom": 6.0, "centre_eV": -10.38, "lower_mark_eV": -10.4, "upper_mark_eV": -10.3}, "V 3d": {"electrons_per_atom": 3.5, "centre_eV": -2.49, "lower_mark_eV": -4.5, "upper_mark_eV": -0.3}, "Br 4p": {"electrons_per_atom": 5.4, "centre_eV": -2.57, "lower_mark_eV": -3.8, "upper_mark_eV": -1.4}}, "states_at_the_fermi_level_per_eV_per_atom": 0.46, "mean_states_per_eV_per_atom_in_ranges_from_the_fermi_level": {"−1.5 to 0 eV": 0.45, "−0.3 to 0 eV": 0.46, "0 to 0.3 eV": 0.3, "0 to 1.5 eV": 0.13}, "shares_at_the_fermi_level_percent": {"V 3d": 57, "Br 4p": 42, "the rest": 1}, "states_at_the_fermi_level_per_eV_per_atom_of_its_element": {"V 3d": 1.43, "Br 4p": 0.27}}, "structure": {"cell": {"a": 7.384, "b": 10.02, "c": 10.87, "alpha": 77.54, "beta": 86.24, "gamma": 82.27}, "sites": [["Rb", "2i", 0.2484, 0.1993, 0.3045], ["V", "2i", 0.2217, 0.6722, 0.4761], ["V", "2i", 0.2955, 0.8002, 0.9883], ["Br", "2i", 0.0634, 0.2251, 0.6038], ["Br", "2i", 0.0713, 0.6559, 0.0356], ["Br", "2i", 0.1601, 0.5777, 0.6897], ["Br", "2i", 0.2479, 0.9697, 0.1061], ["Br", "2i", 0.2829, 0.9091, 0.7777], ["Br", "2i", 0.3412, 0.5157, 0.3496], ["Br", "2i", 0.412, 0.8497, 0.456], ["Br", "2i", 0.4218, 0.332, 0.9818]], "relaxed_in": "r²SCAN+U+rVV10 (U = 1 eV on V)", "starting_structure": "a calculated one from the Alexandria database"}, "ground_state": {"method": "r²SCAN+U+rVV10", "program": "our DFT code", "energy_above_hull_meV_per_atom": 108, "magnetic_order": "ferromagnetic"}, "notes_on_the_results": {"notes": ["Within 1.5 eV of the Fermi level the density of states, per eV and atom and averaged over about 0.1 eV, is highest (1.81) at the lower end of that range. Unaveraged, it is under 0.002, as in a gap or a very light band, from about +0.22 to +1.27 eV.", "The remaining notes are on the crystal's structure and ground state.", "The crystal's relaxation began in space group C2/m with 11 atoms in the primitive cell, and didn't keep that symmetry.", "The electrons with a U may settle in several states, and this is the lowest that a search found in this cell.", "The ground state's Fermi level lies about 0.2 eV below a gap of about 1.1 eV, with 2 holes between them for every 22 atoms.", "The crystal comes out as a metal with its U, which suits insulators: a U favours moments, and an order of charges or orbitals that would open a gap can be missed."]}, "run_times": {"this_property": ["Our DFT code, r²SCAN+U+rVV10 single point with density of states (44 atoms, 48 k-points, 245-point k-mesh for the density of states, spin-polarised): 55 min on 16 vCPUs (Intel Xeon)."]}}